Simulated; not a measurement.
{"formula": "LiAlO2", "space_group": "P4_12_12", "property": "sound speeds, the Debye temperature, and rough estimates of the thermal conductivity", "method": {"name": "Christoffel's equation for sound, starting from the crystal as relaxed in PBE", "program": "dft", "run_in": "PBE", "by_quantity": ["Debye temperature, longitudinal speed of sound, transverse speed of sound: PBE, from the elastic constants"], "in_general": "The elastic constants, from strained cells in the ground state's own method, give the speeds and the Debye temperature. Cahill's model gives the conductivity of a glass, and Slack's formula a rough one for the crystal, with no scattering calculated and the anharmonicity guessed from Poisson's ratio. In our test on 51 measured crystals, with r²SCAN's elastic constants, Slack's was typically off by a factor of 2.6, either way. The ground state's own program gives the stresses. Our own scripts fit the elastic constants to them, and apply the published formulas."}, "values": {"longitudinal_sound_speed_of_a_polycrystal_in_km/s": 7.97, "shear_sound_speed_of_a_polycrystal_in_km/s": 4.52, "Debye_mean_of_the_sound_speeds_in_km/s": 5.01, "highest_sound_speed_in_any_direction_in_km/s": 8.3, "lowest_sound_speed_in_any_direction_in_km/s": 3.81, "acoustic_impedance_of_a_polycrystal_in_MRayl": 20.3, "Debye_temperature_from_the_elastic_constants_in_K": 676, "least_lattice_thermal_conductivity_at_300_K_by_Cahill's_model_in_W/(m_K)": 1.45, "lattice_thermal_conductivity_at_300_K_by_Slack's_formula_in_W/(m_K)": 7.7}, "structure": {"cell": {"a": 5.223, "c": 6.296}, "sites": [["Li", "4a", 0.186, 0.186, 0], ["Al", "4a", 0.8237, 0.8237, 0], ["O", "8b", 0.163, 0.7916, 0.9786]], "relaxed_in": "PBE", "starting_structure": "a measured one from the Crystallography Open Database"}, "notes_on_the_results": {"notes": ["Sound, from the elastic constants by the DFT code's PBE: in a polycrystal 7.97 km/s lengthwise and 4.52 in shear, from a bulk modulus of 92.6 GPa, a shear modulus of 52.1 GPa and a density of 2.55 g/cm³. Its acoustic impedance is 20.3 MRayl.", "The three waves' speeds in km/s are 7.39, 4.94 and 4.85 along a; 8.11, 4.85 and 4.85 along c. Over all directions they range from 3.81 to 8.30.", "Debye temperature: 676 K, from a mean speed of 5.01 km/s, which is over the single crystal's directions and weights the slowest waves most.", "Cahill's model gives 1.45 W/(m K) at 300 K for the conductivity that its lattice would have as a glass, which is roughly the least that it could have.", "Slack's formula gives 7.7 W/(m K) at 300 K, for 16 atoms in the primitive cell and a Grüneisen parameter of 1.56, which is only guessed from Poisson's ratio, 0.26. No scattering of phonons was calculated."]}, "run_times": {"this_calculation": ["PBE relaxation in a fixed cell for the elastic constants, 2 runs (16 atoms, 96 k-points, 5 steps): 12 s each on 16 vCPUs (Intel Xeon).", "PBE relaxation in a fixed cell for the elastic constants, 3 runs (16 atoms, 96 k-points): from 5 s (1 step) to 15 s (4 steps) on 4 vCPUs (AMD EPYC), summing to 35 s.", "Together these used 8.7 vCPU-minutes."]}}